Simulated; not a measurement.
{"formula": "BiSbTe2S", "space_group": "R3m", "property": "dielectric response", "method": {"name": "r²SCAN perturbation theory for the field, and r²SCAN+rVV10 finite displacements for the vibrations, at 0 K", "program": "dft", "known_error": "In our tests of r²SCAN on salts of Pb or Bi, without spin–orbit coupling, the static permittivity was typically 17% from the measured one and up to 68% (12 crystals), and the electronic permittivity was typically 26% too low where it was over 10 (6 crystals)."}, "notes": ["r²SCAN can greatly overstate the polar distortion of a salt of Pb or Bi, and the frequencies and the static permittivity may then be well off.", "The indices and the reflectance, at normal incidence, hold well below the gap and above the vibrations, and the polarisability is by Clausius and Mossotti's relation. A single permittivity is a mean over directions, and the single index and the reflectance follow from the mean electronic permittivity. The principal indices are listed lowest first, and the birefringence is their spread.", "Tensors have x along a and y in the plane of a and b, and a Born tensor is that of the atom at its site's listed position, with a row for each direction of the field. An element's sites are numbered in the structure's order.", "The listed frequencies are harmonic, at Γ and transverse, with each degenerate set given once. Stability away from Γ wasn't calculated.", "The static permittivity is for a cell that keeps its shape, so it leaves out any part from a piezoelectric strain.", "The remaining notes are on the crystal's structure and ground state.", "The ground state's two gaps alone don't show whether spin–orbit coupling has inverted the bands.", "Without spin–orbit coupling, the gap in r²SCAN+rVV10 of a compound of Pb, Bi or Po can be far wider than the real one, as it is in PbTe and Bi₂Te₃.", "With spin–orbit coupling a gap in r²SCAN+rVV10 is usually too narrow, unless the bands are inverted, so it needn't be nearer the real one than the gap without."], "caution": "Some of these results are doubtful; see the notes after them.", "values": {"static_permittivity": 84.8, "electronic_permittivity": 20.5, "ionic_permittivity": 64.3, "refractive_index": 4.53, "principal_refractive_indices": [3.733, 4.875, 4.875], "birefringence": 1.142, "reflectance_below_the_gap": 0.407, "electronic_polarisability_Å3_per_formula_unit": 32.0, "static_permittivity_tensor": [[118, 0, 0], [0, 118, 0], [0, 0, 17.7]], "electronic_permittivity_tensor": [[23.8, 0, 0], [0, 23.8, 0], [0, 0, 13.9]], "born_charges_e": [{"site": "Bi", "mean": 5.18, "tensor": [[6.4, 0, 0], [0, 6.4, 0], [0, 0, 2.73]]}, {"site": "Sb", "mean": 5.44, "tensor": [[6.99, 0, 0], [0, 6.99, 0], [0, 0, 2.35]]}, {"site": "Te1", "mean": -2.63, "tensor": [[-3.43, 0, 0], [0, -3.43, 0], [0, 0, -1.02]]}, {"site": "Te2", "mean": -2.46, "tensor": [[-3.41, 0, 0], [0, -3.41, 0], [0, 0, -0.55]]}, {"site": "S", "mean": -5.54, "tensor": [[-6.56, 0, 0], [0, -6.56, 0], [0, 0, -3.5]]}], "infrared_active_frequencies_cm-1": [38, 66, 77, 116, 153, 166, 179, 205], "permittivity_that_each_adds": [4.2, 0.0, 54.0, 0.4, 0.15, 4.44, 0.0, 1.11], "other_optical_frequencies_cm-1": [], "highest_polar_longitudinal_frequency_cm-1": 229}, "structure": {"cell": {"a": 4.206, "c": 30.29}, "sites": [["Bi", "3a", 0, 0, 0], ["Sb", "3a", 0, 0, 0.2211], ["Te", "3a", 0, 0, 0.3928], ["Te", "3a", 0, 0, 0.8311], ["S", "3a", 0, 0, 0.6092]], "relaxed_in": "r²SCAN+rVV10", "starting_structure": "a calculated one, made by putting other elements into a structure from the Materials Project or the Crystallography Open Database and relaxing it with the learned potential PET-OMat"}, "ground_state": {"method": "r²SCAN+rVV10", "program": "dft", "energy_above_hull_meV_per_atom": 5, "magnetic_order": "none"}, "notes_on_the_results": {"notes": ["The least direct gap is only 0.46 eV in r²SCAN+rVV10, whose gaps are usually too narrow, and spin–orbit coupling is left out, so the electronic permittivity and the figures that follow from it may be far off.", "Of the 64.3 that the ions add to the mean permittivity, 54.0 comes from the vibration at 77 cm⁻¹ (kinetic energy 40% Te, 25% Bi, 21% Sb and 15% S). The lowest vibration that adds 0.1 or more is at 38 cm⁻¹ (40% Sb, 33% Te and 28% Bi), and adds 4.20. The polar vibrations' mean frequency, weighted by what each adds and taken over inverse squares, is 72 cm⁻¹.", "The lowest optical vibration's kinetic energy is 40% Sb, 33% Te and 28% Bi, and the highest one's 89% S.", "Spin–orbit coupling more than halves the gap in r²SCAN+rVV10, so these values, which leave it out, may be far off.", "The remaining notes are on the crystal's structure and ground state.", "The crystal's relaxation moved far from the starting structure."]}, "run_times": {"this_property": ["r²SCAN+rVV10 finite-difference Γ-point phonons with their ground state (5 atoms, 338 k-points): 47 s on 16 vCPUs (AMD EPYC).", "r²SCAN DFPT permittivity and Born charges with their ground state (5 atoms, 338 k-points, further k-points of its own for the field's response): 49 s on 16 vCPUs (AMD EPYC).", "Together these used 26 vCPU-minutes."]}}